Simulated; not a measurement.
{"formula": "C11H11N3S2", "space_group": "P-1", "property": "effective masses", "method": {"name": "r²SCAN+rVV10 without spin–orbit coupling or phonons, as the bare bands' conductivity masses, averaged over each edge's carriers at 300 K", "program": "The DFT code and BoltzTraP2 26.3.1"}, "notes": ["A carrier's mass is the harmonic mean over directions.", "The distance to the next band is the least at one k-point, among the states within 0.1 eV of the edge.", "A density-of-states mass gives the effective density of states at 300 K, and can lie under the conductivity mass where a band isn't parabolic.", "Values are capped at 50 mₑ. A heavier mass is only rough, and the interpolation's noise can make it far too light.", "Coordinates of k are in the reciprocal axes of the conventional cell.", "The remaining notes are on the crystal's structure and ground state.", "In a crystal of molecules, the gap in r²SCAN+rVV10 was typically 35 to 45% narrower than by G₀W₀ in our tests."], "values": {"electron_mass_mₑ": 5.7, "electron_masses_by_direction_mₑ": {"at 14° from c": 3.1, "at 23° from a": 6.2, "at 11° from the normal to the ac plane": 20}, "electron_density_of_states_mass_mₑ": 4.8, "effective_density_of_conduction_states_at_300_K_per_cm3": 2.6e+20, "conduction_bottom_at": "zone-boundary point k = (0.5, 0, 0)", "distance_to_the_next_conduction_band_eV": 0.03, "hole_mass_mₑ": 23, "hole_masses_by_direction_mₑ": {"at 3° from the normal to the bc plane": 9.7, "at 10° from [011]": 44, "at 9° from [01−1]": "over 50"}, "hole_density_of_states_mass_mₑ": 10, "effective_density_of_valence_states_at_300_K_per_cm3": 8.2e+20, "valence_top_at": "zone-boundary point k = (0, 0.5, 0)", "distance_to_the_next_valence_band_eV": 0.23}, "structure": {"cell": {"a": 5.649, "b": 8.684, "c": 11.762, "alpha": 105.93, "beta": 95.56, "gamma": 94.67}, "sites": [["C", "2i", 0.0085, 0.1981, 0.1278], ["C", "2i", 0.072, 0.2934, 0.4979], ["C", "2i", 0.1009, 0.7728, 0.3395], ["C", "2i", 0.0816, 0.1321, 0.6722], ["C", "2i", 0.1046, 0.6922, 0.4267], ["C", "2i", 0.2361, 0.0288, 0.8371], ["C", "2i", 0.2555, 0.1997, 0.5113], ["C", "2i", 0.2618, 0.1193, 0.5983], ["C", "2i", 0.2921, 0.4241, 0.1307], ["C", "2i", 0.3543, 0.3426, 0.2107], ["C", "2i", 0.4262, 0.6172, 0.7013], ["H", "2i", 0.092, 0.0345, 0.2545], ["H", "2i", 0.0665, 0.3533, 0.4282], ["H", "2i", 0.24, 0.7642, 0.2815], ["H", "2i", 0.2478, 0.6189, 0.4354], ["H", "2i", 0.3122, 0.9155, 0.9652], ["H", "2i", 0.2998, 0.5284, 0.72], ["H", "2i", 0.4014, 0.0436, 0.6074], ["H", "2i", 0.3392, 0.7251, 0.7016], ["H", "2i", 0.39, 0.5275, 0.1156], ["H", "2i", 0.3923, 0.1868, 0.4517], ["H", "2i", 0.4703, 0.567, 0.6108], ["N", "2i", 0.0655, 0.0379, 0.7527], ["N", "2i", 0.192, 0.214, 0.2084], ["N", "2i", 0.1851, 0.9175, 0.8967], ["S", "2i", 0.0205, 0.3402, 0.0488], ["S", "2i", 0.501, 0.1452, 0.8752]], "relaxed_in": "r²SCAN+rVV10", "starting_structure": "a measured one from the Crystallography Open Database"}, "ground_state": {"method": "r²SCAN+rVV10", "program": "dft", "energy_above_hull_meV_per_atom": 190, "magnetic_order": "none"}, "notes_on_the_results": {"notes": ["Holes, whose edge lies at the zone-boundary point k = (0, 0.5, 0): 9.71 mₑ at 3° from the normal to the bc plane, 43.9 at 10° from [011] and 150 at 9° from [01−1], with a harmonic mean of 22.7. Their density-of-states mass, with all bands and valleys, is 10.2 mₑ. At the edge's own wavevector, the next band lies 0.28 eV lower. Among the states within 0.1 eV of the edge, that vertical distance falls to about 0.23 eV.", "The remaining notes are on the crystal's structure and ground state.", "Its volume ends 7% smaller than in the measured structure from which it began. The calculation leaves out thermal and zero-point expansion."], "on_the_method": {"known_error": "We have no test on crystals of molecules or on bands as narrow as its electrons' and holes', whose masses depend strongly on the functional, and whose real carriers often hop as small polarons."}}, "run_times": {"this_property": ["r²SCAN+rVV10 single point with band energies, 4 runs (54 atoms, 20 k-points): from 25 s (bands at 61 k-points) to 72 s (bands at 320 k-points) on 16 vCPUs (Intel Xeon), summing to 3.1 min.", "BoltzTraP2, band interpolation and Boltzmann transport (54 atoms, 6 bands, 268 irreducible k-points): 3 s on 4 vCPUs (AMD EPYC).", "Together these used 50 vCPU-minutes."]}}